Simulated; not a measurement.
{"formula": "Ba2WO5", "space_group": "Pnma", "property": "core-level shift in X-ray photoemission", "of": {"line": "O 1s", "reference": "IrO₂, in space group 136"}, "method": {"name": "r²SCAN without spin–orbit coupling, with a core electron taken out of one atom in a supercell of 64 atoms, and the valence electrons relaxed (ΔSCF). Our own script subtracts the reference crystal's result", "program": "VASP 6.6.1, with our DFT code and pydefect 0.10.1 for a charged supercell's images", "known_error": "In our tests on 16 lines of oxides with a gap, 11 shifts were 0.4 to 1.5 eV above the measured ones, by 1.1 on average, and the others, which were Ti's and those of the narrow-gap Bi₂O₂Se, were up to 0.8 below them."}, "notes": ["The hole leaves the supercell charged. The screening part includes a correction of +0.48 eV for its periodic images, with the electrons' permittivity of 4.1 to 4.4 that our DFT code gives in r²SCAN.", "Counted from the valence band's top, as the known error's measurements of such crystals are too, a shift tells as much of that top as of the atom's charge. Counted from the Fermi level, as most spectra are, the line would lie higher by up to that top's real distance from the conduction band. The top is r²SCAN's, whose error differs between kinds of state, so a small shift between two crystals with unlike tops may be the functional's.", "The sites of O are numbered as the structure lists them, and a value without a site is the mean over its atoms.", "A positive shift is a higher binding energy than the reference's. The initial-state part is from the level's depth in the ground state, and the screening part is positive where the hole is screened less well than in the reference. Satellites, vibrations and surfaces are left out.", "The level's depth is from the crystal's own cell, and the screening part from two runs of the supercell with the same settings, with the hole and without. There the hole's atom is a species of its own, and the others may have softer PAW files.", "The reference was calculated at its measured structure.", "The remaining notes are on the crystal's structure and ground state.", "In a wide-gap oxide of Ti, V, Nb, Ta, Mo or W, the gap in r²SCAN is typically 0 to 15% below the measured edge of absorption, by our tests."], "values": {"binding_energy_from_the_valence_band_top_eV": 527.89, "binding_energy_shift_eV": -2.11, "initial_state_part_eV": -3.42, "screening_part_eV": 1.31, "binding_energy_from_the_valence_band_top_by_site_eV": {"O1": 527.63, "O2": 527.65, "O3": 527.76, "O4": 528.21}, "binding_energy_shift_by_site_eV": {"O1": -2.37, "O2": -2.35, "O3": -2.24, "O4": -1.79}, "initial_state_part_by_site_eV": {"O1": -3.74, "O2": -3.64, "O3": -3.52, "O4": -3.09}, "screening_part_by_site_eV": {"O1": 1.37, "O2": 1.3, "O3": 1.28, "O4": 1.3}, "counted_from": "the valence band's top", "reference_counted_from": "the Fermi level"}, "structure": {"cell": {"a": 7.422, "b": 5.736, "c": 11.533}, "sites": [["Ba", "4c", 0.0218, 0.25, 0.2143], ["Ba", "4c", 0.3229, 0.25, 0.9158], ["W", "4c", 0.322, 0.25, 0.5657], ["O", "4a", 0, 0, 0], ["O", "4c", 0.2251, 0.25, 0.4092], ["O", "4c", 0.4734, 0.25, 0.6947], ["O", "8d", 0.1768, 0.0103, 0.6143]], "relaxed_in": "r²SCAN", "starting_structure": "a calculated one from the Materials Project"}, "ground_state": {"method": "r²SCAN", "program": "our DFT code", "energy_above_hull_meV_per_atom": 0, "magnetic_order": "none"}, "run_times": {"this_property": ["Our DFT code, r²SCAN DFPT permittivity and Born charges with their ground state (32 atoms, 16 k-points, 72-point k-mesh for the field's response in a reduced basis): 10 min on 16 vCPUs (Intel Xeon).", "pydefect, image-charge correction: 3 s on 4 vCPUs (AMD EPYC).", "Its runs, timed or not, include those on its reference."]}}